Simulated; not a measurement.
{"series": "The dislocations of Pt, each in its lowest form found", "what_changes": "the dislocation", "about": "These values are gathered from the members' own records, and the series may have further members that aren't given here. A pair of members is compared in the methods that have both. The methods disagree on it if two put it in opposite orders, each by more than any stated margin, and it's otherwise too close to tell if one is within that margin. Signs are counted likewise. A percentage is null where the mean size is within the margin. Agreement between methods doesn't show that they're right.", "quantities": [{"quantity": "the excess energy in that array, in eV for each Å of line", "methods_and_checks": ["Plane-wave PAW DFT, on periodic arrays of dislocations 1 to 4 nm apart. PBEsol relaxed the structures, or RPBE those of Fe, Co and Ni, and the other methods are single points. Three cores were compared with electron micrographs, within a check that failed on semiconductors. r²SCAN makes Al's Lomer core compact, as seen. In PBEsol, Ti's prismatic edge is 7% too narrow, and the partials of Al's 60° dislocation are 24% too far apart (18–36% by other fits, with 30% allowed). Energies, bond lengths and all other cores, including every bcc one, are unchecked."], "members": [{"member": "1/2⟨110⟩ 60° dislocation", "PBEsol": 0.805, "r²SCAN": 0.687, "RPBE": 0.646}, {"member": "1/2⟨110⟩ edge dislocation", "PBEsol": 0.842, "r²SCAN": 0.717, "RPBE": 0.676}], "agreement": {"margin": 0.005, "all methods": {"on_each_member's_sign": {"agree": 2, "disagree": 0}, "on_each_pair's_order": {"agree": 1, "disagree": 0}}, "r²SCAN against PBEsol": {"on_each_member's_sign": {"agree": 2, "disagree": 0}, "on_each_pair's_order": {"agree": 1, "disagree": 0}, "mean_difference": -0.121, "mean_absolute_difference_as_percent_of_the_mean_size": 14.8, "mean_absolute_difference_in_changes_between_members_as_percent_of_their_mean_size": 18.9}, "RPBE against PBEsol": {"on_each_member's_sign": {"agree": 2, "disagree": 0}, "on_each_pair's_order": {"agree": 1, "disagree": 0}, "mean_difference": -0.162, "mean_absolute_difference_as_percent_of_the_mean_size": 19.7, "mean_absolute_difference_in_changes_between_members_as_percent_of_their_mean_size": 18.9}}}]}